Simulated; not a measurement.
{"formula": "La3YO6", "space_group": "R-3", "property": "large polarons", "method": {"name": "r²SCAN, by Fröhlich's model and Feynman's solution of it, from the band masses, the Born charges and the vibrations at Γ", "program": "dft", "known_error": "In our tests on six simple semiconductors and halides, the electrons' coupling lay within 20% of the value that follows from measurements in five (listed by Devreese, arXiv:cond-mat/0004497) and was half of it in CuCl (whose measured phonon we took from memory), and holes, edges of d or f bands and compounds of Pb, Bi or Po weren't tested."}, "notes": ["Masses are in electron masses, at the polar phonons' energy from each band edge, and α is the Fröhlich coupling. The model leaves out short-range forces, which can trap a carrier whatever its α.", "Here k is in the reciprocal vectors of the cell that is given.", "The remaining notes are on the crystal's structure and ground state.", "The gap in r²SCAN is typically 20 to 30% too narrow, by our tests."], "caution": "The crystal's structure or ground state is in some doubt; see the notes after the results.", "values": {"electron_frohlich_coupling": 2.15, "electron_polaron_binding_meV": 147, "electron_polaron_mass_m_e": 0.96, "hole_frohlich_coupling": null, "hole_polaron_binding_meV": null, "hole_polaron_mass_m_e": null, "mean_longitudinal_polar_phonon_meV": 66}, "structure": {"cell": {"a": 10.145, "c": 11.786}, "sites": [["La", "18f", 0.0384, 0.2661, 0.2089], ["Y", "3a", 0, 0, 0], ["Y", "3b", 0, 0, 0.5], ["O", "18f", 0.0273, 0.1845, 0.8776], ["O", "18f", 0.0304, 0.2122, 0.4057]], "relaxed_in": "r²SCAN", "starting_structure": "a calculated one from the Alexandria database"}, "ground_state": {"method": "r²SCAN", "program": "dft", "energy_above_hull_meV_per_atom": 4, "magnetic_order": "none"}, "notes_on_the_results": {"notes": ["ε∞ is 3.95 and ε₀ is 16.0, and 1/ε∞ − 1/ε₀, as a mean over directions, is 0.191. The longitudinal polar modes that screen most lie between 59 and 70 meV.", "Electrons, at Γ: the conductivity mass is 0.63, and α uses ⟨√m⟩² = 0.61. Summed over the polar modes, α is 2.15, and with a mean phonon of 66 meV the length √(ħ/2mω) is 9.7 Å. The polaron is bound by 147 meV, and its mass is 0.96.", "Holes, at Γ: the conductivity mass is 6.6, and α uses ⟨√m⟩² = 8.5. Summed over the polar modes, α is 8.03, and with a mean phonon of 66 meV the length √(ħ/2mω) is 2.6 Å. The polaron is bound by 646 meV, and its mass is 230. By direction and band, the masses run from about 2.8 to 32 or more, so one mass stands for them only roughly. The polaron's binding and mass are unsure, since so strongly coupled a carrier may well trap itself and hop, which a large polaron's model doesn't describe. The conductivity mass and the polaron's mass are unsure, since they depend on how the band is interpolated and averaged between the calculated directions. None of these numbers for the holes counts as a value, since in some directions their band turns back short of the energy at which its mass is fitted, so that the fitted masses jump from one direction to the next, and since in r²SCAN another valley at a point near k = (0.16, 0.01, 0.99), or a flat stretch of the band, lies within 0.05 eV of their edge, and the model leaves that out.", "Each band within 0.12 eV of an edge is calculated out to 0.4 Å⁻¹ from it, and interpolated smoothly between the calculated directions. The conductivity mass is from the carriers' mean squared speed in those bands, by Boltzmann's weights. Their kT is set to two fifths of the phonons' energy, so that a parabolic band's current would be carried at that energy.", "For the coupling and the range of masses, a band is taken as a parabola in each direction, which understates α and the polaron's mass where it flattens further out. Where it doesn't reach the phonons' energy, the parabola is fitted where it comes nearest to that, and is rough. In the coupling, a split-off band counts by its Boltzmann factor at 300 K, or is left out if it's over 0.04 eV away and flat in some direction. A polaron's mass is the conductivity mass times the factor that Feynman's whole solution gives for the ellipsoid that best fits its band.", "The remaining notes are on the crystal's structure and ground state.", "Learned potentials relaxed some other structures of this formula and put them higher, and DFT didn't calculate them, so one may still be lower."]}, "run_times": {"this_property": ["r²SCAN DFPT Γ-point phonons, permittivity and Born charges with their ground state (20 atoms, 32 k-points): 8.3 min on 16 vCPUs (AMD EPYC).", "r²SCAN single point with band energies (20 atoms, 32 k-points, bands at 77 k-points): 12 s on 16 vCPUs (AMD EPYC).", "r²SCAN single point with band energies, 2 runs (20 atoms, 32 k-points, bands at 15 k-points): 8 to 9 s each on 4 vCPUs (AMD EPYC).", "Together these used 2.3 vCPU-hours."]}}